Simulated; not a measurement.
{"formula": "Co2B", "space_group": "Pnma", "property": "orbital make-up of the electronic states", "method": {"name": "r²SCAN, with Löwdin's projections of the states", "program": "our DFT code", "known_error": "In our tests on 61 crystals, our DFT code and VASP agreed within 0.05 eV on a centre and 1 point on a share nine times in ten, but another choice of orbitals often changes a share by 10 to 60% of itself, and typically moves a centre by 0.1 eV, or by 0.3 for an early metal's d and 0.7 for a metal's p."}, "notes": ["Our DFT code projects the states on free atoms' orbitals, made orthogonal by Löwdin's method, and our own script averages over energy, so counts and shares are approximate.", "A shell's centre is the mean energy of the middle 80% of its filled states, over all its element's atoms, and its marks are the means around their 10% and 90% points. Its count includes its share of the bonds, so a formally empty shell has one too.", "Energies are from the Fermi level, and states are counted down to −12 eV, or −17 for B 2p. A shell may have gaps between its marks, so its centre is a mean and needn't be a level. Weight in a distant band can pull a mark far out, and the centre too.", "Densities of states are of both spins, and are converged to about 5%, except beside narrow peaks and in dips. Those at the Fermi level are averaged over about 0.1 eV, so beside a steep edge they take in its tail.", "The rest of the states lies in shells that aren't named, such as most elements' outer s, or in no orbital, as between the atoms. Most metals' empty p shells aren't projected on, so their neighbours' counts and shares take in part of that weight.", "The remaining notes are on the crystal's structure and ground state.", "r²SCAN puts the magnetic metals Cr, Fe and Co too low in energy beside many of their compounds, so one that has been made can seem unstable, most of all where that element is among its competing phases.", "r²SCAN can give a metal moments that are too large, or that the real one lacks, and can choose the wrong order."], "caution": "The crystal's structure or ground state is in some doubt; see the notes after the results.", "structure": {"cell": {"a": 5.15, "b": 3.302, "c": 6.127}, "sites": [["Co", "4c", 0.02, 0.25, 0.1723], ["Co", "4c", 0.1489, 0.25, 0.5659], ["B", "4c", 0.2534, 0.25, 0.8847]], "relaxed_in": "r²SCAN", "starting_structure": "a calculated one from the Alexandria database"}, "values": {"filled_shells": {"Co 3d": {"electrons_per_atom": 7.8, "centre_eV": -2.45, "lower_mark_eV": -5.1, "upper_mark_eV": -0.6}, "B 2p": {"electrons_per_atom": 2.8, "centre_eV": -4.55, "lower_mark_eV": -7.1, "upper_mark_eV": -1.7}}, "states_at_the_fermi_level_per_eV_per_atom": 0.83, "mean_states_per_eV_per_atom_in_ranges_from_the_fermi_level": {"−1.5 to 0 eV": 1.13, "−0.3 to 0 eV": 0.97, "0 to 0.3 eV": 0.62, "0 to 1.5 eV": 0.59}, "shares_at_the_fermi_level_percent": {"Co 3d": 87, "B 2p": 8, "the rest": 5}, "states_at_the_fermi_level_per_eV_per_atom_of_its_element": {"Co 3d": 1.08, "B 2p": 0.19}}, "ground_state": {"method": "r²SCAN", "program": "our DFT code", "energy_above_hull_meV_per_atom": 104, "magnetic_order": "ferromagnetic"}, "notes_on_the_results": {"notes": ["Within 1.5 eV of the Fermi level the density of states, per eV and atom and averaged over about 0.1 eV, is highest (1.53) at the lower end of that range. Within 1.5 eV of the Fermi level it is lowest (0.39) at +0.40 eV.", "The remaining notes are on the crystal's structure and ground state.", "Another structure of this formula, a measured one (COD 1511063) in space group I4/mcm, lies 95 meV per atom below the crystal."]}, "run_times": {"this_property": ["Our DFT code, r²SCAN single point with density of states (12 atoms, 462 k-points, 2,860-point k-mesh for the density of states, spin-polarised): 59 s on 16 vCPUs (AMD EPYC)."]}}